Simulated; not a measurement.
{"formula": "Hf2Ni", "space_group": "C2/m", "property": "electric field gradients and quadrupole couplings", "method": {"name": "r²SCAN", "program": "our DFT code", "known_error": "In our tests on 74 crystals, 83 quadrupole couplings of various elements lay typically 10% from the measured ones, and within 25% four times in five, though small ones can be far off."}, "notes": ["The gradients are for atoms at rest. Vzz is the tensor's principal value of largest size. A coupling is the size of eQVzz/h, for the isotope's tabulated quadrupole moment Q (Stone, IAEA, INDC(NDS)-0833, 2021). A site's number counts its element's sites in the structure's order.", "Spin–orbit coupling is left out, which can move the gradients at and beside Hf. In our tests it moved some heavy elements' by next to nothing, and Bi's in Bi₂Se₃ by over half.", "The gradient at Ni is less sure than the known error says. In our repeats of gradients over 0.3 × 10²¹ V/m² that passed our other checks, our DFT code's and VASP's sizes differed by over a quarter at 17 of 48 sites of Ni and 12 of 44 of Ir, against 4% of all others."], "caution": "Some of these results are doubtful; see the notes after them.", "values": {"sites": {"Hf1": {"Vzz_1e21_V_per_m2": -3.96, "asymmetry": 0.09, "Vzz_axis": "at 49° to its shortest bond (to Ni)", "isotope": "177Hf", "quadrupole_coupling_size_MHz": 323, "highest_NQR_line_MHz": 69.1}, "Hf2": {"Vzz_1e21_V_per_m2": -9.48, "asymmetry": 0.62, "Vzz_axis": "at 52° to its shortest bond (to Ni)", "isotope": "177Hf", "quadrupole_coupling_size_MHz": 773, "highest_NQR_line_MHz": 159}, "Ni": {"Vzz_1e21_V_per_m2": 7.3, "asymmetry": 0.43, "isotope": "61Ni", "quadrupole_coupling_size_MHz": 28.6, "highest_NQR_line_MHz": 14.7}}}, "structure": {"cell": {"a": 10.654, "b": 3.207, "c": 7.705, "beta": 124.18}, "sites": [["Hf", "4i", 0.0814, 0, 0.3603], ["Hf", "4i", 0.3408, 0, 0.9326], ["Ni", "4i", 0.3658, 0, 0.3365]], "relaxed_in": "r²SCAN", "starting_structure": "a calculated one from the Alexandria database"}, "ground_state": {"method": "r²SCAN", "program": "our DFT code", "energy_above_hull_meV_per_atom": 28, "magnetic_order": "none"}, "notes_on_the_results": {"notes": ["At Ni, a coarser mesh of k-points may change the gradient by up to a quarter, or by 0.04 × 10²¹ V/m² where it is small.", "The remaining notes are on the crystal's structure and ground state.", "Another structure of this formula, a measured one (COD 1524523) in space group I4/mcm, lies 15 meV per atom below the crystal."]}, "run_times": {"this_property": ["Our DFT code, r²SCAN single point with electric field gradients, 2 runs (6 atoms): 36 s (1,701 k-points) and 64 s (3,888 k-points) on 16 vCPUs (Intel Xeon)."]}}